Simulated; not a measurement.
{"formula": "Ca3B2S6", "space_group": "C2/c", "property": "Seebeck coefficient against doping and temperature", "of": {"carriers": "holes"}, "method": {"name": "Boltzmann equation at a constant relaxation time, on HSE06's bands with spin–orbit coupling, as our own script fitted them to its levels and r²SCAN's", "program": "The DFT code and BoltzTraP2 26.3.1", "known_error": "In our only tests with gaps over 1 eV in r²SCAN, on three oxides and TiCoSb, whose gaps reach 2.2 eV, it fell short of all 14 measured coefficients, typically by a third. Our checks add no k-points between the lines that a note describes, so a value can occasionally be off by several times what they show, above all where many bands cross near an edge, as in a supercell."}, "notes": ["Each mass is that of one parabolic band with as many holes and the same conductivity or Seebeck coefficient.", "While one sign of carrier conducts, the coefficient depends on how the relaxation time changes with energy, and not on its length. The second set of values has scattering in proportion to the density of states, which in doped crystals missed measurements by more, nearly always falling short, and sometimes had the wrong sign.", "The highest power factor is sought among the dopings of 10¹⁷ to 10²¹ per cm³ that give the coefficient the carriers' own sign, and leave the Fermi level within 0.5 eV of the gap.", "Doping only moves the Fermi level in the static crystal's bands, which is crude at 10²¹ per cm³. Phonon drag and polarons are left out, and whether the crystal can be so doped or so heated isn't calculated.", "The remaining notes are on the crystal's structure and ground state.", "The gap in r²SCAN is typically 20 to 30% too narrow, by our tests."], "caution": "Some of these results are doubtful; see the notes after them.", "values": {"net_doping_per_cm3": [1e+18, 1e+19, 1e+20, 1e+21], "seebeck_coefficient_microvolt_per_K": {"300 K": [640, 442, 244, null], "600 K": [698, 500, 301, 107], "900 K": [730, 532, 333, 135]}, "seebeck_coefficient_with_scattering_by_density_of_states_microvolt_per_K": {"300 K": [627, 429, 234, null], "600 K": [690, 492, 294, 100], "900 K": [723, 524, 326, 129]}, "seebeck_coefficient_by_axis_microvolt_per_K": {"best conducting": {"300 K": [634, 436, 238, null], "600 K": [688, 489, 290, 94], "900 K": [715, 517, 318, null]}, "second": {"300 K": [651, 452, 255, 71], "600 K": [713, 514, 316, 121], "900 K": [747, 549, 350, null]}, "third": {"300 K": [null, null, null, null], "600 K": [null, null, null, null], "900 K": [null, null, null, null]}}, "conductivity_over_relaxation_time_1e18_per_ohm_m_s": {"300 K": [0.023, 0.23, 2.3, 22], "600 K": [0.022, 0.22, 2.2, 21], "900 K": [0.021, 0.21, 2.1, 20]}, "conductivity_over_relaxation_time_by_axis_1e18_per_ohm_m_s": {"best conducting": {"300 K": [0.041, 0.41, 4.1, 36], "600 K": [0.038, 0.38, 3.7, 32], "900 K": [0.034, 0.34, 3.3, 30]}, "second": {"300 K": [0.026, 0.26, 2.7, 29], "600 K": [0.028, 0.28, 2.8, 30], "900 K": [0.029, 0.29, 2.9, 29]}, "third": {"300 K": [null, null, null, null], "600 K": [null, null, null, null], "900 K": [null, null, null, null]}}, "fermi_level_below_the_valence_band_top_eV": {"300 K": [-0.13, -0.07, -0.01, 0.12], "600 K": [-0.31, -0.19, -0.07, 0.11], "900 K": [-0.5, -0.32, -0.14, 0.09]}, "conductivity_mass_in_electron_masses": {"300 K": [1.2, 1.2, 1.2, 1.3], "600 K": [1.3, 1.3, 1.3, 1.4], "900 K": [1.3, 1.3, 1.3, 1.4]}, "seebeck_mass_in_electron_masses": {"300 K": [3.1, 3.1, 3.0, null], "600 K": [2.4, 2.4, 2.4, 1.9], "900 K": [2.1, 2.1, 2.0, 1.8]}, "highest_power_factor_over_relaxation_time_1e10_W_per_m_K2_s": {"300 K": null, "600 K": 29, "900 K": 39}, "doping_at_that_power_factor_per_cm3": {"300 K": null, "600 K": 4e+20, "900 K": 6e+20}, "seebeck_coefficient_at_that_power_factor_microvolt_per_K": {"300 K": null, "600 K": 176, "900 K": 178}, "gap_of_these_bands_eV": 3.18}, "structure": {"cell": {"a": 9.696, "b": 6.46, "c": 14.965, "beta": 103.73}, "sites": [["Ca", "4e", 0, 0.0265, 0.25], ["Ca", "8f", 0.1627, 0.479, 0.5869], ["B", "8f", 0.1392, 0.3862, 0.8655], ["S", "8f", 0.0703, 0.1878, 0.9305], ["S", "8f", 0.1102, 0.346, 0.3941], ["S", "8f", 0.226, 0.2904, 0.7793]], "relaxed_in": "r²SCAN", "starting_structure": "a guess, made by putting other elements into another crystal's structure, and relaxing or resizing it with learned potentials"}, "ground_state": {"method": "r²SCAN", "program": "dft", "energy_above_hull_meV_per_atom": 35, "magnetic_order": "none"}, "notes_on_the_results": {"notes": ["The bands are r²SCAN's, corrected by a fit to HSE06's own levels at 34 k-points. Near the edges the fit misses a point that is left out of it by about 2 meV, on average.", "The bands have a gap of 3.18 eV, against a gap of 2.56 eV in r²SCAN with spin–orbit coupling.", "The sums count the calculated bands' states within 1.2 eV of the band edges, with BoltzTraP2's limit on the Fermi function's argument (fd._FD_XMAX) set to 60. For the second set, our script finds the mean squared velocity at each energy in bins of 0.005 meV, on up to eight randomly shifted k-meshes.", "BoltzTraP2 interpolated the bands from 2,697 k-points that symmetry leaves distinct, and misses further points near the edges by about 1 meV. The crystal's lattice planes lie up to 14.5 Å apart, so each k-point near a band edge was put on a line of 16 across the zone, at right angles to those planes. As a check, the sums were repeated with lines of half as many, and with a Fourier series that is smoother from one line to the next, each time with other random shifts. That changes the given tables of Seebeck coefficients and conductivities by 5% or less, with a coefficient's size taken as at least 86 μV/K and at most 500. Any that it changes by over 5%, or doesn't give, is null, as is an axis's coefficient wherever its conductivity is. So is any mass or power factor that rests on one, or itself changes by over 10%, or whose best doping isn't settled. The values along an axis are null wherever it conducts under 2% as well as the best, since the fit's errors of a few meV can exceed the bands' own dispersion along it.", "The values without an axis are for grains of all orientations side by side. In so low a symmetry the axes are the conductivity's principal ones, which are found anew at each doping and temperature. It can conduct under 5% as well along the third as it does at best, so the coefficient there is of little use."]}, "run_times": {"this_property": ["r²SCAN+SOC single point with band energies, 7 runs (22 atoms, 24 k-points): from 25 s (bands at 4 k-points) to 2.4 min (bands at 76 k-points) on 16 vCPUs (Intel Xeon), summing to 9.4 min.", "Gaussian-process model of a hybrid's correction to the bands, 3 runs: 2 s each on 4 vCPUs (AMD EPYC), summing to 6 s.", "HSE06+SOC single point with band energies, 2 runs (22 atoms, 9 k-points, light settings): 2.4 min (bands at 12 k-points) and 3.3 min (bands at 18 k-points) on 32 vCPUs (Intel Xeon).", "r²SCAN+SOC single point with band energies, 24 runs (22 atoms, 24 k-points): from 83 s to 6.2 min (both of those: bands at 99 k-points) on 16 vCPUs (Intel Xeon), summing to 90 min.", "BoltzTraP2, band interpolation and Boltzmann transport, 3 runs (22 atoms, 15 bands): from 18 s (1,357 irreducible k-points) to 94 s (2,697 irreducible k-points) on 4 vCPUs (AMD EPYC), summing to 3.2 min.", "Together these used 30 vCPU-hours."]}}